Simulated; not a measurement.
{"formula": "La2MoTe3O12", "space_group": "Pnma", "property": "large polarons", "method": {"name": "r²SCAN, by Fröhlich's model and Feynman's solution of it, from the band masses, the Born charges and the vibrations at Γ", "program": "dft", "known_error": "In our tests on six simple semiconductors and halides, the electrons' coupling lay within 20% of the value that follows from measurements in five (listed by Devreese, arXiv:cond-mat/0004497) and was half of it in CuCl (whose measured phonon we took from memory), and holes, edges of d or f bands and compounds of Pb, Bi or Po weren't tested."}, "notes": ["Spin–orbit coupling is left out. Where an edge is made of the levels of Te, other than s levels, it can change that carrier's mass severalfold, and the other values change with the mass.", "Masses are in electron masses, at the polar phonons' energy from each band edge, and α is the Fröhlich coupling. The model leaves out short-range forces, which can trap a carrier whatever its α.", "Here k is in the reciprocal vectors of the cell that is given.", "The remaining notes are on the crystal's structure and ground state.", "In a wide-gap oxide of Ti, V, Nb, Ta, Mo or W, the gap in r²SCAN is typically 0 to 15% below the measured edge of absorption, by our tests."], "structure": {"cell": {"a": 7.378, "b": 11.71, "c": 13.64}, "sites": [["La", "8d", 0.0944, 0.084, 0.1303], ["Mo", "4c", 0.3566, 0.25, 0.5952], ["Te", "4c", 0.0345, 0.25, 0.3801], ["Te", "8d", 0.1563, 0.5446, 0.3785], ["O", "4c", 0.0126, 0.25, 0.2433], ["O", "4c", 0.1215, 0.25, 0.5834], ["O", "4c", 0.2886, 0.25, 0.0873], ["O", "4c", 0.4503, 0.25, 0.4737], ["O", "8d", 0.0246, 0.5684, 0.6003], ["O", "8d", 0.0719, 0.6274, 0.1609], ["O", "8d", 0.1764, -0.0024, 0.9725], ["O", "8d", 0.2271, 0.5406, 0.7813]], "relaxed_in": "r²SCAN", "starting_structure": "a measured one from the Crystallography Open Database"}, "values": {"electron_frohlich_coupling": 6.84, "electron_polaron_binding_meV": null, "electron_polaron_mass_m_e": null, "hole_frohlich_coupling": null, "hole_polaron_binding_meV": null, "hole_polaron_mass_m_e": null, "mean_longitudinal_polar_phonon_meV": 46}, "ground_state": {"method": "r²SCAN", "program": "dft", "energy_above_hull_meV_per_atom": 0, "magnetic_order": "none"}, "notes_on_the_results": {"notes": ["ε∞ is 3.86 and ε₀ is 12.1, and 1/ε∞ − 1/ε₀, as a mean over directions, is 0.176. The longitudinal polar modes that screen most lie between 20 and 108 meV. One mean stands for them only roughly.", "Electrons, at a point near k = (0.09, 0, 0): the conductivity mass is 5.0, and α uses ⟨√m⟩² = 4.6. Summed over the polar modes, α is 6.84, and with a mean phonon of 46 meV the length √(ħ/2mω) is 4.2 Å. The polaron is bound by 365 meV, and its mass is 69. The polaron's binding and mass count as no value, since so strongly coupled a carrier may well trap itself and hop, which a large polaron's model doesn't describe.", "Holes, at a point near k = (0, 0.33, 0): by our interpolation, one of their bands is flat, or curves the other way, in some direction, so no mass is given, and the model isn't applied.", "Each band within 0.12 eV of an edge is calculated out to 0.4 Å⁻¹ from it, and interpolated smoothly between the calculated directions. The conductivity mass is from the carriers' mean squared speed in those bands, by Boltzmann's weights. Their kT is set to two fifths of the phonons' energy, so that a parabolic band's current would be carried at that energy.", "For the coupling and the range of masses, a band is taken as a parabola in each direction, which understates α and the polaron's mass where it flattens further out. Where it doesn't reach the phonons' energy, the parabola is fitted where it comes nearest to that, and is rough. In the coupling, a split-off band counts by its Boltzmann factor at 300 K, or is left out if it's over 0.04 eV away and flat in some direction. A polaron's mass is the conductivity mass times the factor that Feynman's whole solution gives for the ellipsoid that best fits its band."]}, "run_times": {"this_property": ["r²SCAN DFPT Γ-point phonons, permittivity and Born charges with their ground state (72 atoms, 12 k-points, further k-points of its own for the field's response): 15 s on one H100 GPU.", "r²SCAN single point with band energies, 3 runs (72 atoms, 12 k-points): from 27 s (bands at 9 k-points) to 2.6 min (bands at 98 k-points) on 16 vCPUs, summing to 5.0 min.", "r²SCAN single point with band energies (72 atoms, 12 k-points, bands at 169 k-points): 12 min on 16 vCPUs (Intel Xeon).", "Together these used 4.4 vCPU-hours and 15 s of an H100."]}}